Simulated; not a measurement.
{"formula": "BaCu2HfSe4", "space_group": "I222", "property": "electric field gradients and quadrupole couplings", "method": {"name": "r²SCAN+rVV10", "program": "dft", "known_error": "In our tests on 74 crystals, 83 quadrupole couplings of various elements lay typically 10% from the measured ones, and within 25% four times in five, though small ones can be far off."}, "notes": ["The gradients are for atoms at rest. Vzz is the tensor's principal value of largest size. A coupling is the size of eQVzz/h, for the isotope's tabulated quadrupole moment Q (Stone, IAEA, INDC(NDS)-0833, 2021).", "Spin–orbit coupling is left out, which can move the gradients at and beside Hf. In our tests it moved some heavy elements' by next to nothing, and Bi's in Bi₂Se₃ by over half.", "The remaining notes are on the crystal's structure and ground state.", "r²SCAN+rVV10 puts Cu's and Ag's filled d levels too high, so such a compound's gap is typically 0.6 to 1.1 eV too narrow, and can close."], "caution": "Some of these results are doubtful; see the notes after them.", "structure": {"cell": {"a": 6.388, "b": 7.748, "c": 8.528}, "sites": [["Ba", "2a", 0, 0, 0], ["Cu", "4j", 0, 0.5, 0.1436], ["Hf", "2c", 0, 0, 0.5], ["Se", "8k", 0.222, 0.186, 0.3231]], "relaxed_in": "r²SCAN+rVV10", "starting_structure": "a calculated one from the Alexandria database"}, "values": {"sites": {"Ba": {"Vzz_1e21_V_per_m2": 5.3, "asymmetry": 0.38, "isotope": "137Ba", "quadrupole_coupling_size_MHz": 30.2, "highest_NQR_line_MHz": 15.5}, "Cu": {"Vzz_1e21_V_per_m2": -7.25, "asymmetry": 0.08, "Vzz_axis": "towards a neighbouring Se", "isotope": "63Cu", "quadrupole_coupling_size_MHz": 38.5, "highest_NQR_line_MHz": 19.3}, "Hf": {"Vzz_1e21_V_per_m2": 6.25, "asymmetry": 0.88, "isotope": "177Hf", "quadrupole_coupling_size_MHz": 510, "highest_NQR_line_MHz": 100}, "Se": {"Vzz_1e21_V_per_m2": 9.37, "asymmetry": 0.25}}}, "ground_state": {"method": "r²SCAN+rVV10", "program": "dft", "energy_above_hull_meV_per_atom": 127, "magnetic_order": "none"}, "notes_on_the_results": {"notes": ["Among the atoms of Cu, Vzz lies along 2 different directions.", "By Löwdin's projections, Cu's d orbitals hold 9.80 electrons, and dxy + dx²−y² − (dxz + dyz)/2 − dz² is +0.11, with z along the axis of Vzz. These counts move charge from anions to cations, so they compare only between sites with like neighbours, and to about 0.03 electron. A positive imbalance makes Vzz more positive, but uneven p orbitals, which aren't counted, often outweigh it.", "Where the asymmetry is near 1, Vzz's sign and axis say little."]}, "run_times": {"this_property": ["r²SCAN+rVV10 single point with electric field gradients (8 atoms, 192 k-points): 27 s on 4 vCPUs (AMD EPYC).", "r²SCAN+rVV10 single point (8 atoms, 192 k-points): 37 s on 4 vCPUs (AMD EPYC).", "Together these used 4.3 vCPU-minutes."]}}